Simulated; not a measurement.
{"fragment": "N", "formula": "N", "covered_by": "(MeCp)*, 3 in the cell, or 1.9 a nm²", "abbreviations": {"MeCp": "methylcyclopentadienyl, C6H7"}, "face": "Rh(111)", "about": "Part of a network of reactions for the thermal atomic layer deposition of Rh on itself. The slab was cut from the crystal at rev-vdW-DF2's lattice (a = 3.811 Å), and is 6.6 Å thick, with its lowest 50% of atoms held. In rev-vdW-DF2's tests of this slab with Cl, CO and an adatom, a finer k-mesh than the energies' moved an energy of adsorption by up to 0.01 eV (0.6%), a wider cell (where the site was the same) by 0.04 eV (2.1%), and more held layers by 0.06 eV (3.0%), where the percentages are of those energies' mean size. The clean slab has no moment in rev-vdW-DF2, but r²SCAN+rVV10 has a magnetic state that is 3 meV an atom lower, which isn't used.", "method": "Plane-wave PAW DFT in our DFT code. rev-vdW-DF2 made the structures and vibrations, from starts that learned potentials proposed, and r²SCAN+rVV10, optB88-vdW and RPBE are single points on those structures. optB88-vdW is close kin to rev-vdW-DF2, so their agreement shows little. RPBE has no dispersion, so it binds large fragments too weakly, to the slab and to each other. A star marks what is adsorbed. Energies are electronic, with no zero-point energy unless they say so. PET-MAD ran with D3 dispersion. The slab is Rh100, with its lowest 50 atoms held, in a cell of 1.57 nm² by 25 Å, with a dipole correction. Its k-mesh is 2×2 shifted for structures and 3×3 for energies, which are extrapolated from a Gaussian smearing of 0.2 eV. Each energy had a search for lower electronic states. rev-vdW-DF2's also tested for a magnet, and the other methods have spin only where it found one. In a bond or a structure the slab's atoms are marked (s) and the layer's (l), and z is from the slab's highest atom under the layer alone. Atoms count as bonded within 1.22 times the sum of their covalent radii plus 0.1 Å, and hollows of different stacking aren't told apart. Wavenumbers are with the slab held still, so by the reduced mass the stretch of a bond to one of its atoms is too low, by up to about half where that atom is much the lighter. The layer is held still too, so the stretch of a heavy atom's bond to one of its light atoms can be several times too low. The layer's copies are spectators, and whatever the equation names is added to them. Every structure has that same count, which stay whole on the slab but are arranged anew, and its energy is taken against the layer alone, as its own search arranged it, which needn't be the lowest way. What is added can squeeze the spectators into the rest of a small cell, which can cost more than on a wide face at this coverage. Only a metal atom that is added, bare or in a complex, may bond to spectators, and not if one of its ligands is their like. Any other bond to one counts as another species, and so as another step. Whether such a layer would form, or last at a process's temperature, isn't tested here.", "the_layer_alone_in_rev-vdW-DF2": {"copies_by_their_bonds": {"C to 1 Rh (×5)": 3}}, "known_errors": ["Against 9 binding energies of H, O and small molecules on Ru, Rh and Ir, derived from measurements, the mean absolute error was 0.33 eV (29% of the mean size) in rev-vdW-DF2, 0.49 (43%) in r²SCAN+rVV10, 0.33 (29%) in optB88-vdW and 0.29 (25%) in RPBE. In rev-vdW-DF2, all of them were too strong. RPBE's error is mostly that of NH₃ and two alkanes, which it binds too weakly or not at all. In rev-vdW-DF2, 7 differences between them of over 0.2 eV (0.61 on average) were 25% off, and 100% had the right sign. So rev-vdW-DF2 missed our pass mark (0.2 eV and 25%, with differences under 50% off and 85% right in sign). Trends between faces are barely tested. No measured case had a halogen, a precursor or a large ligand, or was on Mo or a compound.", "That check is of clean faces. Among spectators only two values were checked, water's binding among O on Ru and CO's barrier to burning among O on Rh (with 0.44 of a layer, against the measured 0.5), and the mean absolute error was 0.18 eV (20% of the mean size) in rev-vdW-DF2, 0.33 (37%) in r²SCAN+rVV10, 0.18 (21%) in optB88-vdW and 0.27 (30%) in RPBE. These are too few for a pass.", "A lower arrangement may exist. A fragment that is no step's reactant has seldom had such a start.", "Of 161 random states and tops on covered faces, a search twice as long from another seed found one lower by over 0.1 eV for 29 (18%), by 1.12 eV at most, and only a higher one for 25. It found one for 1 of the 2 that had none.", "In 14 random cases with no spin in the narrower cells, VASP's r²SCAN+rVV10 gave the saddles' heights over their two ends within 0.008 eV of this program's on average (1.0% of their mean size), and 0.04 eV at worst."], "search": "The learned potential PET-MAD relaxed 73 starts, and then 32 changes to the lowest. Some were set aside, as a spectator broke up (7 starts); it bonded to a spectator (1 start). Another learned potential relaxed the lowest again. DFT relaxed 4 of the proposed structures.", "reaction": "NH3(g) → N* + 1.5 H2(g)", "its_energy_eV": {"covered": {"rev-vdW-DF2": 0.35, "r²SCAN+rVV10": 0.37, "optB88-vdW": 0.35, "RPBE": 0.79, "range": "0.44 eV, 95% of their mean size (0.02 eV without RPBE)", "signs": "agree"}, "clean": {"rev-vdW-DF2": 0.35, "r²SCAN+rVV10": 0.34, "optB88-vdW": 0.36, "RPBE": 0.77}}, "rise_from_the_clean_face_eV": {"rev-vdW-DF2": 0.0, "r²SCAN+rVV10": 0.02, "optB88-vdW": -0.02, "RPBE": 0.03, "range": "0.05 eV, of values near zero (0.04 eV without RPBE)", "signs": "too near zero to tell"}, "in_rev-vdW-DF2": {"bonded": "N to 3 Rh", "bonded_on_the_clean_face": "N to 3 Rh", "bonds_to_the_slab_Å": {"N1–Rh(s)": [1.9, 1.91, 1.91]}, "bader_charge_e": -0.72, "work_function_eV": {"the_layer_alone": 3.85, "with_it": 3.88}, "wavenumbers_cm-1": "449 454 519", "to_the_nearest_spectators_Å": ["N1–H(l) 3.47", "N1–H(l) 3.47", "N1–H(l) 3.48"], "structure_Å": "N1 0.00 0.00 0.90; Rh(s) -1.40 -0.80 -0.13; Rh(s) 1.39 -0.80 -0.13; Rh(s) 0.00 1.61 -0.13; H(l) 2.70 1.67 2.31; H(l) -2.79 1.50 2.30; H(l) 0.10 -3.18 2.31"}, "notes": ["Some of the clean face's values are from a cell of another width."], "run_times": ["a search for a fragment's layers with the learned potential PET-MAD (191 atoms): 3,828 s on 16 vCPUs (AMD EPYC).", "anneals by molecular dynamics, and relaxations with a learned potential, and not DFT (139 atoms): 109 s on one shared H100.", "relaxations with a learned potential, and not DFT, 2 runs (139 to 140 atoms): 1 to 2 s each on one shared H100.", "rev-vdW-DF2 relaxation of a slab in our DFT code, 9 runs (139 to 140 atoms): 149 to 433 s each on 16 vCPUs (AMD EPYC, Intel Xeon).", "a run of our DFT code that needed more memory (139 atoms): 1,418 s on 16 vCPUs (AMD EPYC).", "rev-vdW-DF2 single point on a slab in our DFT code, with a search for lower electronic states (139 atoms): 635 s on 32 vCPUs (AMD EPYC).", "a search for a fragment's poses with the learned potential PET-MAD (101 atoms): 103 s on 16 vCPUs (Intel Xeon).", "a search for a fragment's poses among spectators with the learned potential PET-MAD (140 atoms): 292 s on 16 vCPUs (Intel Xeon).", "rev-vdW-DF2 single point on a slab in our DFT code, with a search for lower electronic states, 3 runs (139 to 140 atoms): 92 to 1,512 s each on 16 vCPUs (AMD EPYC, Intel Xeon).", "r²SCAN+rVV10 single point on a slab in our DFT code, with a search for lower electronic states, 2 runs (139 to 140 atoms): 384 to 1,041 s each on 16 vCPUs (AMD EPYC, Intel Xeon).", "optB88-vdW single point on a slab in our DFT code, with a search for lower electronic states, 2 runs (139 to 140 atoms): 167 to 456 s each on 16 vCPUs (Intel Xeon).", "RPBE single point on a slab in our DFT code, with a search for lower electronic states, 2 runs (139 to 140 atoms): 93 to 117 s each on 16 vCPUs (AMD EPYC).", "rev-vdW-DF2 force constants of an adsorbate by finite differences in our DFT code (140 atoms): 286 s on 16 vCPUs (Intel Xeon)."]}